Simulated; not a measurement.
{"formula": "La3Ru2B2N3", "space_group": "I4/mmm", "property": "Bader charges", "method": {"name": "r²SCAN, with Bader's analysis of the density", "program": "our DFT code", "known_error": "In our tests on over 100 crystals, our DFT code's and VASP's mean charges of an element differed by 0.01 e in the median, and by about 0.3 e at most, in perchlorates, where our DFT code's match a calculation with all the electrons."}, "notes": ["Sites are numbered by element in the order of the structure's list, and are given only where an element's atoms differ by 0.05 e or more.", "A Bader charge is not an oxidation state: in a salt it's usually smaller, and in an alloy it also counts how the atoms share the space.", "Our own script averages the atoms' charges, and gives any maximum of the density on a bond between two like atoms of a non-metal or metalloid to those atoms.", "Electrons between the atoms, as in an electride, count as an atom's unless the density has a maximum there."], "structure": {"cell": {"a": 3.77, "c": 20.99}, "sites": [["La", "2a", 0, 0, 0], ["La", "4e", 0, 0, 0.3744], ["Ru", "4d", 0, 0.5, 0.25], ["B", "4e", 0, 0, 0.1904], ["N", "2b", 0, 0, 0.5], ["N", "4e", 0, 0, 0.1204]], "relaxed_in": "r²SCAN", "starting_structure": "a calculated one, made by putting other elements into a structure from the Materials Project or the Crystallography Open Database and relaxing it with the learned potential PET-OMat"}, "values": {"mean_charges_e": {"La": 1.77, "Ru": -0.3, "B": 0.58, "N": -1.95}, "charges_of_unlike_sites_e": {"La1": 1.81, "La2": 1.75, "N1": -1.81, "N2": -2.02}, "mean_basin_volumes_Å3": {"La": 19.3, "Ru": 16.1, "B": 6.2, "N": 15.5}}, "ground_state": {"method": "r²SCAN", "program": "our DFT code", "energy_above_hull_meV_per_atom": 12, "magnetic_order": "none"}, "run_times": {"this_property": ["Our DFT code, r²SCAN single point with Bader charges (10 atoms, 675 k-points): 25 s on 4 vCPUs (AMD EPYC)."]}}